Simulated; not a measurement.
{"film": "amorphous HfAl₂O₅", "gas": "HCl", "bond": "Al–O", "reaction": "Al–O + HCl → Al–Cl + H–O", "method": "Plane-wave PAW DFT in VASP 6.6.1, at Γ, in fixed periodic cells with one molecule and no spin. The learned potential PET-MAD, with D3(BJ), proposed paths from each bond's roomiest sides, chose the bonds that DFT repeats, and chose the optimiser's steps. r²SCAN+rVV10 converged every minimum and saddle on its own forces at 400 eV, and relaxed down both sides of each saddle. Vibrations, and the energies that an outcome or a doubt quotes, are also at those settings. The other energies are single points at those structures, at 600 eV and with harder PAW datasets for most non-metals, in r²SCAN+rVV10, r²SCAN, rev-vdW-DF2 and PBE0-D3(BJ), of which the last three may prefer other structures. The top and the products were also tried as a triplet and with opposed spins, in r²SCAN+rVV10.", "cells": "The film is modelled by 6 periodic cells, with no surface, which were chosen from 8 for a low energy and a wide gap. First the learned potential PET-MAD-S 1.6 quenched them from the melt at a median of about 70 K/ps, with springs to keep hot anions from pairing. r²SCAN, in an earlier build of our DFT code, then aged each by keeping whichever of over 100 local disturbances lowered it, and r²SCAN+rVV10 relaxed it to zero stress. This record uses 3 of them, with their atoms relaxed again in VASP.", "atoms_in_a_cell": {"Al": 28, "Hf": 14, "O": 70}, "check_against_measurements": "These reactions missed our check against the literature, which is thin, and covers only H₂O and H₂ at Si–O, Ge–O, Si–Si and Si–N. With zero-point energies, r²SCAN+rVV10's lowest energies of reaction were 0.5 to 1.6 eV under four measured enthalpies, in silica, a sodium silicate and amorphous silicon, with one sign right. That mean error of 1.1 eV, or 530% of their size, misses both our first mark of 35% and the looser 0.3 eV that replaced it. Looking afterwards, we found each measured value between our lowest and typical ones, so these quickly made cells' most strained bonds are probably weaker than those that such measurements see. Only two of three measured orders were right, as H₂ came out harder to free from silicon than from its nitride. Two barriers met their mark of 25% on average, which says little: H₂'s release from silicon was 36% too high, and SiO₂'s typical barrier for H₂O matched a value that a model only extrapolates from the growth of cracks.", "known_errors": "In 14 such reactions of small molecules, all four functionals put the top too low against CCSD(T), by 0.16 to 0.23 eV on average (12 to 18%). So their agreement doesn't bound the error, and a rate may be 10³ to 10⁴ times too high at 25 °C, though tunnelling would raise the true one. Their energies of reaction were 0.03 to 0.05 eV off (4 to 8%). At 26 bonds in films, none of them a sulphide or selenide, our second DFT code agreed in r²SCAN+rVV10 to about 0.01 eV (1 to 2%). So did a 2×2×2 mesh, but for In₂O₃ and silicon's Si–Si, where it was 0.05 to 0.08 eV higher (3 to 13%). The search can miss the molecule's lowest pose near a bond, which leaves a barrier too low. The rest is by the learned potential. In a cell twice as wide, tops moved by 0.05 eV on average (3%) and products by 0.08 eV (13%), mostly down. The choice of random bonds leaves a typical value unsure by about 0.2 eV (11% of a top, and 27% of an energy of reaction), and a lowest value depends on these cells' few most strained bonds. The search is less sure in a film with a metal. In three of six such cases, twice the effort found a top or products 0.3 to 0.4 eV lower (about half the lowest values' mean size). It moved medians by up to 0.4 eV (45% of their mean size) for H₂O, and by up to 1.9 eV (160%) for HBr in Al₂O₃, so a large molecule's typical values in a dense film mean little.", "definitions": "The molecule H–Y splits across one of the film's bonds M–X, to give M–Y and X–H. Here M is Al, X is O, and Y is the molecule's Cl. At a metal, Y usually ends among several cations, of which M is only one and needn't be the nearest, so a film's different bonds can give much the same products. Energies over the free gas include the strain of making room in a cell of fixed volume, which a surface would spare, and which can outweigh the bonds' own energies in a dense film or for a large molecule. The molecule reacts alone, inside the film. A second molecule, a surface, a charge or a radical can lower the barrier greatly. Other reactions, as where H goes to an atom that isn't bonded to M, weren't searched, and may be easier or end lower. These products too may lie lower once they have moved further apart. The top is the path's highest saddle, and the barrier counts from the lowest minimum found before it, which is usually the intact molecule near the bond or bound to M. Its way through the film to that minimum isn't included, and may be the slower step. The potential also proposed other forms of the molecule and of the products near the path's two ends, and the ways between those and the path weren't followed. The energy of reaction is that of the products' lowest form found. Where the film relaxed lower once the gas was taken away, energies count from that. Rates are for one bond, by harmonic transition-state theory, with no tunnelling or back reaction. Only the molecule, M, X and X's own H vibrate, none more softly than 60 cm⁻¹. A prefactor goes with the barrier as given, and so holds the zero-point term. The rate at 1 bar is the rate once there times the chance that a molecule is there, in equilibrium with an ideal gas, and free energies have each gas at 1 bar. The film needn't last at these temperatures.", "search": "The cells have 397 such bonds. The potential searched 24 at random, and 24 more whose tops or products were their cell's lowest in a quicker look at the rest. At the random ones it found products that didn't last at 11, the molecule falling apart once it was put there at 9 and the molecule splitting at another bond first at 4. Those counts aren't DFT's.", "summary_eV": {"the lowest top over the free gas": {"note": "Of the 5 bonds studied, the molecule falls apart from a start with the bond already open at 3 and falls apart with no barrier once it's put there at 2. The lowest start from which it falls apart lies about 1.6 eV over the free gas, in r²SCAN+rVV10. By the potential, the molecule splits at another bond first at 4 of 24 random bonds, so it may have easier ways to react."}, "the barrier at the bond with the lowest top": {"note": "Of the 5 bonds studied, the molecule falls apart from a start with the bond already open at 3 and falls apart with no barrier once it's put there at 2. By the potential, the molecule splits at another bond first at 4 of 24 random bonds, so it may have easier ways to react."}, "the lowest energy of reaction": {"r²SCAN+rVV10": -0.41, "r²SCAN": -0.05, "rev-vdW-DF2": 0.02, "PBE0-D3(BJ)": -0.59, "note": "With the gas taken from the path's start, the film relaxes to a form 0.36 eV over its first, so energies over the bare film may be too high by as much."}, "a typical top over the free gas": {"note": "Of the 3 typical bonds studied, the molecule falls apart with no barrier once it's put there at 2 and falls apart from a start with the bond already open at 1."}, "a typical barrier": {"note": "None is given at a metal, where it would mostly measure dragging a bound molecule from another cation to a crowded bond."}, "a typical energy of reaction": {"r²SCAN+rVV10": 1.92, "r²SCAN": 2.31, "rev-vdW-DF2": 2.08, "PBE0-D3(BJ)": 1.72, "note": "It's over 3 bonds. The potential found a path of this reaction's own at only 9 of 24 random bonds. M and X stay bonded at 2 of them. A doubt at one of them: With the gas taken from the path's start, the film relaxes to a form 0.73 eV over its first, so energies over the bare film may be too high by as much. A doubt at one of them: With the gas taken from the path's start, the film relaxes to a form 0.60 eV over its first, so energies over the bare film may be too high by as much."}}, "methods_agree_on": {"the sign of the lowest energy of reaction": false, "the sign of a typical energy of reaction": true, "the order of their energies of reaction": false}, "bonds": [{"cell": 2, "atoms_M_and_X": [19, 56], "chosen_for": "a low top and low products", "outcome": "With the bond already open, the molecule falls apart. It was let go from a structure that the potential had relaxed with the molecule held together, which is no minimum, and which r²SCAN+rVV10 at 400 eV puts about 1.6 eV over the free gas. The products' lowest form is 0.12 eV under the path's own end.", "over_the_free_gas_and_the_bare_film_eV": {"products": {"r²SCAN+rVV10": -0.41, "r²SCAN": -0.05, "rev-vdW-DF2": 0.02, "PBE0-D3(BJ)": -0.59}}, "r²SCAN+rVV10": {"zero-point_energies_to_add_eV": {"products": 0.17}, "bare_film": {"M's_neighbours_Å": "O 1.76, O 1.80, O 1.80, O 1.83", "X's_neighbours_Å": "Al 1.80, Al 1.88, Al 1.89", "angles_at_X_from_M_degrees": [120, 131], "distances_Å": {"M–X": 1.8}, "Bader_charges": {"M": 2.5, "X": -1.67}, "gap_at_Γ_eV": {"r²SCAN+rVV10": 4.72, "PBE0-D3(BJ)": 6.58}}, "products": {"distances_Å": {"M–X": 3.38, "M–Y": 2.34, "Y–H": 3.57, "X–H": 0.98}, "Bader_charges": {"M": 2.49, "X": -1.51, "Y": -0.83, "H": 0.64}, "Y's_neighbours_Å": "Al 2.34, Al 2.38, Hf 3.09", "other_bonds_changed": {"made": {"Al–O(X)": 1, "Al(M)–O": 1, "Al–Cl(Y)": 1, "Hf–O": 1}, "parted": {"Al–O": 2, "Al–O(X)": 1}}, "gap_at_Γ_eV": {"r²SCAN+rVV10": 4.82, "PBE0-D3(BJ)": 6.62}}, "atoms_about_M_in_the_products_Å": "Al(M) 0.00 0.00 0.00; O -0.23 -1.25 1.25; O 1.46 1.04 0.10; O -1.58 -0.23 -0.84; O -0.83 1.09 1.31; Cl(Y) 0.63 -1.57 -1.62; Al 0.59 2.27 1.31; Al -1.47 -0.13 2.43; Al -2.60 -1.30 0.09; O(X) 3.26 -0.81 -0.37; Al 3.22 1.08 -0.62; Al -0.82 -3.39 -1.14; O 2.36 -2.73 1.24; Al 3.44 -1.21 1.40; O 0.69 -3.98 -0.31; O -1.84 -2.76 -2.53; O 2.47 -0.50 -3.39; H(H) 4.07 -1.05 -0.85; Al 2.51 -3.56 -0.40; O 4.15 0.45 1.76; O 2.69 -3.38 -2.29; Al 3.34 -1.99 -3.25; O 4.97 0.69 -1.34; O 4.28 -3.55 0.06; O 4.98 -1.90 -2.65; Al 5.91 -0.34 -2.54; Al 5.90 -3.35 -0.46; O 6.67 -1.85 -1.02", "rates": {"25 °C": {"free_energy_of_reaction_eV": 0.21}, "400 °C": {"free_energy_of_reaction_eV": 0.83}, "900 °C": {"free_energy_of_reaction_eV": 1.62}}}, "doubts": ["Some of these results are doubtful; see the notes after them."], "notes_on_the_results": {"doubts": ["With the gas taken from the path's start, the film relaxes to a form 0.36 eV over its first, so energies over the bare film may be too high by as much."]}}, {"cell": 2, "atoms_M_and_X": [28, 62], "chosen_for": "being typical", "outcome": "Once put beside the bond, the molecule falls apart with no barrier. It was let go from a structure that the potential had relaxed with the molecule held together, which is no minimum, and which r²SCAN+rVV10 at 400 eV puts about 3.9 eV over the free gas. M and X stay bonded in the products.", "over_the_free_gas_and_the_bare_film_eV": {"products": {"r²SCAN+rVV10": 2.55, "r²SCAN": 2.96, "rev-vdW-DF2": 2.54, "PBE0-D3(BJ)": 2.49}}, "r²SCAN+rVV10": {"zero-point_energies_to_add_eV": {"products": 0.18}, "bare_film": {"M's_neighbours_Å": "O 1.74, O 1.75, O 1.80, O 1.83, O 2.02", "X's_neighbours_Å": "Al 1.77, Al 1.80, Hf 2.06", "angles_at_X_from_M_degrees": [101, 103], "distances_Å": {"M–X": 1.8}, "Bader_charges": {"M": 2.49, "X": -1.54}, "gap_at_Γ_eV": {"r²SCAN+rVV10": 4.72, "PBE0-D3(BJ)": 6.58}}, "products": {"distances_Å": {"M–X": 2.02, "M–Y": 2.41, "Y–H": 2.29, "X–H": 0.98}, "Bader_charges": {"M": 2.5, "X": -1.46, "Y": -0.87, "H": 0.63}, "Y's_neighbours_Å": "Al 2.29, Al 2.38, Al 2.41, Al 2.82, Hf 3.07", "other_bonds_changed": {"made": {"Al–Cl(Y)": 2, "Al–O": 1, "Hf–O": 1}, "parted": {"Hf–O": 1}}, "gap_at_Γ_eV": {"r²SCAN+rVV10": 4.42, "PBE0-D3(BJ)": 6.27}}, "atoms_about_M_in_the_products_Å": "Al(M) 0.00 0.00 0.00; O 0.97 0.46 1.35; O 0.36 1.00 -1.41; O -1.38 1.09 0.56; O 1.05 -1.28 -0.97; O(X) -1.58 -0.98 -0.81; H(H) -1.46 -1.87 -0.42; Cl(Y) -0.18 -1.90 1.48; Al -1.13 -1.28 -2.55; Al 1.45 -0.62 2.65; Hf -3.27 0.17 0.13; O -2.82 1.36 -1.49; O -2.87 -1.27 1.84; O 2.45 -2.01 2.02; O -0.78 -3.00 -2.33; Al -2.22 -2.92 1.68; O -1.29 -3.95 0.45; O 0.47 -1.20 4.06; O -2.68 -1.35 -3.32; O 1.54 -4.15 0.76; Al -1.53 -4.22 -1.27; O -4.44 -1.45 -0.31; Al -0.21 -2.87 4.12; O -1.75 -3.34 3.33; O -3.22 -3.70 -1.43", "rates": {"25 °C": {"free_energy_of_reaction_eV": 3.19}, "400 °C": {"free_energy_of_reaction_eV": 3.81}, "900 °C": {"free_energy_of_reaction_eV": 4.62}}}, "doubts": ["Some of these results are doubtful; see the notes after them."], "notes_on_the_results": {"doubts": ["With the gas taken from the path's start, the film relaxes to a form 0.73 eV over its first, so energies over the bare film may be too high by as much."]}}, {"cell": 3, "atoms_M_and_X": [16, 71], "chosen_for": "a low top", "outcome": "With the bond already open, the molecule falls apart. It was let go from a structure that the potential had relaxed with the molecule held together, which is no minimum, and which r²SCAN+rVV10 at 400 eV puts about 1.7 eV over the free gas. The products' lowest form is 0.36 eV under the path's own end.", "over_the_free_gas_and_the_bare_film_eV": {"products": {"r²SCAN+rVV10": -0.35, "r²SCAN": 0.05, "rev-vdW-DF2": -0.04, "PBE0-D3(BJ)": -0.55}}, "r²SCAN+rVV10": {"zero-point_energies_to_add_eV": {"products": 0.18}, "bare_film": {"M's_neighbours_Å": "O 1.77, O 1.79, O 1.81, O 1.99, O 2.15", "X's_neighbours_Å": "Al 1.84, Al 1.99, Hf 2.05", "angles_at_X_from_M_degrees": [86, 130], "distances_Å": {"M–X": 1.99}, "Bader_charges": {"M": 2.49, "X": -1.51}, "gap_at_Γ_eV": {"r²SCAN+rVV10": 4.47, "PBE0-D3(BJ)": 6.43}}, "products": {"distances_Å": {"M–X": 3.33, "M–Y": 2.75, "Y–H": 3.72, "X–H": 1.01}, "Bader_charges": {"M": 2.49, "X": -1.4, "Y": -0.77, "H": 0.65}, "Y's_neighbours_Å": "Hf 2.66, Al 2.70, Al 2.75, Al 2.85, Hf 2.93", "other_bonds_changed": {"made": {"Hf–Cl(Y)": 2}}, "gap_at_Γ_eV": {"r²SCAN+rVV10": 4.5, "PBE0-D3(BJ)": 6.47}}, "atoms_about_M_in_the_products_Å": "Al(M) 0.00 0.00 0.00; O 1.71 0.35 -0.31; O -0.26 1.22 1.27; O -1.44 -0.33 -1.04; O 0.06 -1.41 1.22; O 1.30 -1.98 -1.24; Cl(Y) 0.00 1.78 -2.10; Al 1.09 -2.59 0.40; Al 0.32 0.17 2.86; Al 0.18 2.87 0.53; O(X) -1.56 2.94 -0.20; Al -1.64 -0.21 -2.92; H(H) -2.15 3.20 0.58; O -3.74 1.27 -0.73; O -0.42 -0.09 -4.20; O 2.77 2.60 -1.87; O 1.02 4.08 -0.58; Hf -2.77 2.70 -1.78; O -2.72 1.19 -3.22; O -0.39 4.07 1.72; Hf -1.51 2.97 3.25; O -3.07 3.38 1.81; Hf 1.33 4.02 -2.61; O -0.81 4.42 -2.53; Hf -4.64 2.18 1.47; O 0.52 3.59 -4.39; O -4.03 4.19 -0.96; Al -0.86 5.72 1.17; O -1.62 5.78 -0.40; Al -3.39 5.76 -0.33", "rates": {"25 °C": {"free_energy_of_reaction_eV": 0.28}, "400 °C": {"free_energy_of_reaction_eV": 0.92}, "900 °C": {"free_energy_of_reaction_eV": 1.75}}}}, {"cell": 3, "atoms_M_and_X": [25, 64], "chosen_for": "being typical", "outcome": "Once put beside the bond, the molecule falls apart with no barrier. It was let go from a structure that the potential had relaxed with the molecule held together, which is no minimum, and which r²SCAN+rVV10 at 400 eV puts about 4.2 eV over the free gas. M and X stay bonded in the products.", "over_the_free_gas_and_the_bare_film_eV": {"products": {"r²SCAN+rVV10": 1.48, "r²SCAN": 1.88, "rev-vdW-DF2": 1.6, "PBE0-D3(BJ)": 1.25}}, "r²SCAN+rVV10": {"zero-point_energies_to_add_eV": {"products": 0.17}, "bare_film": {"M's_neighbours_Å": "O 1.68, O 1.74, O 1.82, O 1.82", "X's_neighbours_Å": "Al 1.66, Al 1.68", "angles_at_X_from_M_degrees": [139], "distances_Å": {"M–X": 1.68}, "Bader_charges": {"M": 2.49, "X": -1.62}, "gap_at_Γ_eV": {"r²SCAN+rVV10": 4.47, "PBE0-D3(BJ)": 6.43}}, "products": {"distances_Å": {"M–X": 1.78, "M–Y": 2.45, "Y–H": 3.34, "X–H": 1.01}, "Bader_charges": {"M": 2.5, "X": -1.55, "Y": -0.78, "H": 0.67}, "Y's_neighbours_Å": "Al 2.45, Al 2.46, Hf 2.52, Hf 2.75", "other_bonds_changed": {"made": {"Al–O": 1, "Al–Cl(Y)": 1, "Hf–Cl(Y)": 2}, "parted": {"Al–O": 2}}, "gap_at_Γ_eV": {"r²SCAN+rVV10": 4.29, "PBE0-D3(BJ)": 6.22}}, "atoms_about_M_in_the_products_Å": "Al(M) 0.00 0.00 0.00; O(X) -1.77 -0.20 0.05; O 0.47 0.93 -1.46; O 0.16 1.16 1.37; O 0.48 -1.55 0.80; Cl(Y) -0.13 -1.76 -1.70; H(H) -2.39 0.39 -0.49; O 2.57 0.85 0.65; Al -2.61 -1.66 0.48; O 2.36 -0.32 -2.37; Hf 0.02 -3.53 0.09; Al 2.31 -2.00 -1.87; O -1.41 2.89 -1.61; O -3.57 1.30 -0.82; Al -2.70 2.79 -0.42; O -2.49 2.69 1.41; O -2.49 0.51 -3.09; O -2.94 -2.02 -1.94; O -2.89 -1.96 2.17; O 1.89 -3.56 -1.03; O 0.07 -0.89 -4.10; Hf -1.92 -1.36 -3.75; O -4.33 -1.17 0.33; O -0.85 -4.43 -1.58; Al -4.83 0.55 0.19; O -0.81 -3.28 -4.00", "rates": {"25 °C": {"free_energy_of_reaction_eV": 2.12}, "400 °C": {"free_energy_of_reaction_eV": 2.77}, "900 °C": {"free_energy_of_reaction_eV": 3.62}}}}, {"cell": 3, "atoms_M_and_X": [26, 87], "chosen_for": "being typical", "outcome": "With the bond already open, the molecule falls apart. It was let go from a structure that the potential had relaxed with the molecule held together, which is no minimum, and which r²SCAN+rVV10 at 400 eV puts about 3.3 eV over the free gas. The products' lowest form is 0.54 eV under the path's own end.", "over_the_free_gas_and_the_bare_film_eV": {"products": {"r²SCAN+rVV10": 1.72, "r²SCAN": 2.09, "rev-vdW-DF2": 2.1, "PBE0-D3(BJ)": 1.42}}, "r²SCAN+rVV10": {"zero-point_energies_to_add_eV": {"products": 0.16}, "bare_film": {"M's_neighbours_Å": "O 1.74, O 1.76, O 1.78, O 1.85", "X's_neighbours_Å": "Al 1.81, Al 1.81, Al 1.85", "angles_at_X_from_M_degrees": [119, 121], "distances_Å": {"M–X": 1.85}, "Bader_charges": {"M": 2.49, "X": -1.68}, "gap_at_Γ_eV": {"r²SCAN+rVV10": 4.47, "PBE0-D3(BJ)": 6.43}}, "products": {"distances_Å": {"M–X": 3.42, "M–Y": 2.29, "Y–H": 1.96, "X–H": 0.98}, "Bader_charges": {"M": 2.49, "X": -1.53, "Y": -0.84, "H": 0.65}, "Y's_neighbours_Å": "Al 2.29, Al 2.39, Al 2.56", "other_bonds_changed": {"made": {"Al–Cl(Y)": 2, "Al–O": 4, "Al(M)–O": 1, "Hf–O": 1}, "parted": {"Al–O": 4, "Hf–O": 1}}, "gap_at_Γ_eV": {"r²SCAN+rVV10": 4.41, "PBE0-D3(BJ)": 6.35}}, "atoms_about_M_in_the_products_Å": "Al(M) 0.00 0.00 0.00; O 1.43 0.38 -0.95; O -1.05 1.44 0.23; O 0.38 -1.74 0.38; O -0.68 -0.78 -1.55; Cl(Y) 0.70 0.39 2.15; Al 0.94 -0.67 -2.35; Al -1.08 -2.35 -0.80; H(H) 2.42 0.03 1.27; Al 2.69 1.67 -0.99; Al -1.68 -0.08 2.94; Al 1.71 -2.79 0.90; O(X) 3.13 -0.64 1.23; O -1.04 -1.70 3.12; O 3.84 0.17 -1.44; O -1.34 1.61 3.56; Al 0.52 2.45 3.35; Al 4.03 -1.11 -0.27; O 3.20 -2.73 -0.19; O 2.22 -2.81 2.67; Al 3.31 -1.43 2.84; O 2.34 2.62 3.27; O 2.86 -0.20 3.93; O 0.81 1.29 4.87; O 5.59 -1.17 0.48; O 5.21 0.98 2.62; O 4.96 -1.62 3.19", "rates": {"25 °C": {"free_energy_of_reaction_eV": 2.33}, "400 °C": {"free_energy_of_reaction_eV": 2.94}, "900 °C": {"free_energy_of_reaction_eV": 3.72}}}, "doubts": ["Some of these results are doubtful; see the notes after them."], "notes_on_the_results": {"doubts": ["With the gas taken from the path's start, the film relaxes to a form 0.60 eV over its first, so energies over the bare film may be too high by as much."]}}, {"cell": 3, "atoms_M_and_X": [26, 106], "chosen_for": "being typical", "no_result": "r²SCAN+rVV10 gave no result here. The products fell back."}], "run_times": ["r²SCAN+rVV10 relaxation of the film alone, in VASP, 3 runs (112 atoms): 220 to 332 s each on 16 vCPUs (AMD EPYC).", "a search for the reaction's paths with the learned potential PET-MAD and D3(BJ), 3 runs (114 atoms): 5,062 to 7,829 s each on 8 vCPUs (AMD EPYC, Intel Xeon).", "r²SCAN+rVV10 search for the saddle and its two sides, in VASP, with the learned potential PET-MAD choosing the steps, 6 runs (114 atoms): 742 to 2,413 s each on 16 vCPUs (AMD EPYC, Intel Xeon).", "r²SCAN+rVV10 relaxation of the products, in VASP, with the learned potential PET-MAD choosing the steps, 6 runs (114 atoms): 172 to 586 s each on 16 vCPUs (AMD EPYC, Intel Xeon).", "single points in r²SCAN+rVV10, then rev-vdW-DF2, then r²SCAN, then PBE0-D3(BJ), in VASP, 8 runs (2 to 114 atoms): 176 to 3,098 s each on 16 vCPUs (AMD EPYC, Intel Xeon).", "r²SCAN+rVV10 vibrations of the reacting atoms, by finite differences, in VASP, 10 runs (112 to 114 atoms): 723 to 1,843 s each on 16 vCPUs (AMD EPYC, Intel Xeon).", "r²SCAN+rVV10 single points with no spin, opposed spins and as a triplet, in VASP, 5 runs (114 atoms): 1,204 to 2,453 s each on 16 vCPUs (AMD EPYC).", "r²SCAN+rVV10 relaxation of the film once the gas is taken out, in VASP, with the learned potential PET-MAD choosing the steps, 5 runs (112 atoms): 411 to 856 s each on 16 vCPUs (AMD EPYC, Intel Xeon).", "r²SCAN+rVV10 relaxation and vibrations of the free gas, in VASP (2 atoms): 303 s on 16 vCPUs (Intel Xeon)."]}